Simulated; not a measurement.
{"formula": "TeSe2", "space_group": "R-3m", "property": "point defect", "of": {"defect": "Nb on Te's site"}, "method": {"name": "DD-RSH-CAM supercell at one k-point, with the atoms held where r²SCAN+rVV10 left them after a search in PBEsol, and corrected for its size", "program": "VASP 6.6.1, with our DFT code for the band gap and the permittivities, and pydefect 0.10.1 for the correction", "known_error": "Seventeen donors' levels were 0.19 eV from measured ones on average, but the six deeper than 0.1 eV were 0.4 off and the worst 1.7."}, "notes": ["Those differ slightly, which adds to the error of any difference between the runs, and can by itself fail a check.", "Charges from +1 to −1 were calculated, in a supercell of 48 atoms whose images lie 11.0 Å apart. There, at one mean-value k-point, away from Γ, VASP relaxed eleven defect structures with PBEsol, and then, with r²SCAN+rVV10, the best at each charge that the defect held. A relaxation stops, often at its first step in the second functional, once it is predicted to gain under 4 meV more in the first or 8 meV in the second, and that gain is counted. One that runs out of steps may have up to 50 meV left. The size correction (after Kumagai and Oba) uses a static permittivity of 10 to 165 by axis, from our DFT code's perturbation theory with r²SCAN. That functional gives this crystal a direct gap of only 0.25 eV, so the permittivity is a rough one, from a coarse k-mesh that avoids the points of high symmetry.", "VASP then ran DD-RSH-CAM on two of the defect's structures and on the perfect cell, with the atoms held. Those are the states that were stable in r²SCAN or might become so, with any other spin that lay lowest in PBEsol but that neither of the two could hold, and the hybrid hasn't tested any other charge. The valence-band top is the perfect cell's highest level, moved by r²SCAN's step from its k-point to the true top, and the gap of 0.3 eV is DD-RSH-CAM's by our DFT code. These values leave out spin–orbit coupling, which narrows the ground state's gap by 0.12 eV. DD-RSH-CAM's share of exact exchange falls from 100% at short range to 5% at long range, which is the inverse of the crystal's electronic permittivity, and is half way between at 0.4 Å.", "Where Nb has a partly filled d or f shell, its levels are less sure, since its structures and spins come from semilocal functionals, and a hybrid too can misplace such a shell.", "Only the nearest neighbours are listed, so longer bonds may be left out.", "A shallow level's depth isn't the hybrid's own, since the model takes its mass and permittivity from the study in r²SCAN.", "The remaining notes are on the crystal's structure and ground state.", "The ground state's two gaps alone don't show whether spin–orbit coupling has inverted the bands.", "With spin–orbit coupling a gap in r²SCAN+rVV10 is usually too narrow, unless the bands are inverted, so it needn't be nearer the real one than the gap without."], "caution": "The crystal's structure or ground state is in some doubt; see the notes after the results.", "structure": {"cell": {"a": 3.937, "c": 18.792}, "sites": [["Te", "3a", 0, 0, 0], ["Se", "6c", 0, 0, 0.2448]], "relaxed_in": "r²SCAN+rVV10", "starting_structure": "a calculated one from the Alexandria database"}, "values": {"host_band_gap_eV": 0.34, "stable_charges": [1, 0], "transition_levels": [{"charges": "+1/0", "above_valence_band_eV": 0.34, "below_conduction_band_eV": 0.0, "kind": "shallow donor"}]}, "ground_state": {"method": "r²SCAN+rVV10", "program": "our DFT code", "energy_above_hull_meV_per_atom": 19, "magnetic_order": "none"}, "notes_on_the_results": {"notes": ["As the Fermi level rises through the gap, the defect's charge goes from +1 to 0. (+1/0) is shallow: no deeper state of its electron was found, and a hydrogen-like model with a calculated band mass of 0.12 free-electron masses binds it by under 0.01 eV. No negative state was found to be stable in the gap.", "Counting from the valence-band top, the study from r²SCAN+rVV10's energies, in HSE06's gap of 0.4 eV, has (+1/0) shallow, under 0.01 eV from the conduction-band bottom by a hydrogen-like model.", "At a charge of +1, it has 6 Se at 2.62 Å, where Te had 6 Se at 2.82 Å.", "The remaining notes are on the crystal's structure and ground state.", "The crystal lies 19 meV per atom above another structure of this formula, one from the Materials Project in space group C2, whose strongest bonds, judged by their lengths, form chains.", "In r²SCAN+rVV10, a gap as narrow as this crystal's is often half the real one, or less."]}, "run_times": {"this_property": ["Our DFT code, r²SCAN DFPT permittivity and Born charges with their ground state (3 atoms, 500 k-points, further k-points of its own for the field's response): 67 s on 4 vCPUs (AMD EPYC).", "Our DFT code, RPA@r²SCAN dielectric matrix at one q-point with its ground state (3 atoms, 4 k-points, 755 empty bands, 150 eV screening cutoff): 6 s on 4 vCPUs (AMD EPYC).", "Our DFT code, DD-RSH-CAM single point (3 atoms, 196 k-points): 21 s on 16 vCPUs (AMD EPYC).", "Our DFT code, DD-RSH-CAM's screened stand-in single point with band energies, 3 runs (3 atoms, 196 k-points, bands at 3 k-points): 31 to 41 s each on 16 vCPUs (AMD EPYC), summing to 1.7 min.", "Our DFT code, r²SCAN single point, 2 runs (3 atoms): 6 s (108 k-points) and 6 s (500 k-points) on 4 vCPUs (AMD EPYC).", "Our DFT code, r²SCAN single point with band energies, 5 runs (3 atoms, 256 k-points): from 5 s (bands at 15 k-points) to 9 s (bands at 156 k-points) on 4 vCPUs (AMD EPYC), summing to 31 s.", "Our DFT code, HSE06 single point with band energies, 2 runs (3 atoms, 196 k-points, bands at 3 k-points): 26 to 27 s each on 16 vCPUs (AMD EPYC).", "Our DFT code, r²SCAN DFPT permittivity and Born charges with their ground state (3 atoms, 108 k-points): 91 s on 4 vCPUs (AMD EPYC).", "Our DFT code, r²SCAN DFPT Γ-point phonons with their ground state (3 atoms, 108 k-points): 2.6 min on 4 vCPUs (AMD EPYC).", "pydefect, finite-size charge corrections, 12 runs: 3 to 4 s each on 4 vCPUs (AMD EPYC), summing to 41 s.", "Its runs, timed or not, include those on the perfect crystal, and the semilocal search for the defect's structures."]}}